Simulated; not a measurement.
{"formula": "Ni3N", "space_group": "P6_322", "property": "relaxed structure and formation energy", "method": {"name": "r²SCAN", "program": "dft", "known_error": "On compounds other than oxides and halides in our tests, it missed measured formation enthalpies by 0.06 eV per atom and volumes by 1.6% on average."}, "notes": ["A learned potential took the relaxation's first steps, and DFT finished it. No distortion of lower symmetry was looked for, except any that an order of spins or orbitals brings, so the crystal may be unstable against one.", "The hull is built from a list of measured and predicted phases of these elements, in the same method. Most of those were relaxed by a learned potential and then loosely by DFT, which in a few left the potential's cell as it was.", "In our tests the cohesive energies of 22 transition metals missed by 0.4 eV per atom on average, and a compound carries its elements' errors in proportion.", "The states at the Fermi level are averaged over about 0.1 eV."], "structure": {"cell": {"a": 4.573, "c": 4.238}, "sites": [["Ni", "6g", 0.329, 0, 0], ["N", "2c", "1/3", "2/3", 0.25]], "relaxed_in": "r²SCAN", "before_relaxation": {"source": "a calculated one from the Materials Project", "space_group": "P6_322", "cell": {"a": 4.58, "c": 4.229}, "sites": [["Ni", "6g", 0.3278, 0, 0], ["N", "2c", "1/3", "2/3", 0.25]]}}, "values": {"formation_energy_eV_per_atom": 0.027, "energy_above_hull_meV_per_atom": 31, "cohesive_energy_eV_per_atom": 4.66, "band_gap_eV": 0.0, "states_at_fermi_level_per_eV_per_atom": 0.53, "unenhanced_sommerfeld_coefficient_mJ_per_K2_per_mol_of_atoms": 1.24, "density_g_per_cm3": 8.22, "volume_Å3_per_atom": 9.6, "magnetic_order": "none", "dimensions_of_bonding": 3, "is_polar": false, "nearest_neighbours_Å": {"Ni–N": 1.86}, "neighbours": {"Ni": "2 N at 1.86 Å (130° apart) and 12 Ni at 2.60 to 2.66 Å", "N": "6 Ni at 1.86 Å [NNi₆ octahedron]"}, "lowest_mixture_of_other_formulas": [{"formula": "Ni", "share_of_atoms": 0.75}, {"formula": "N2", "space_group": "Pa-3", "share_of_atoms": 0.25, "formation_energy_eV_per_atom": -0.016, "structure_is_from": "the Materials Project"}], "energy_above_that_mixture_meV_per_atom": 31}, "measured": ["Measured on Ni3N (hexagonal, P6322): density 7.66 g/cm³."], "notes_on_the_results": {"notes": ["The formation energy is relative to ferromagnetic fcc Ni and N₂ molecules.", "Another structure of this formula, one built by analogy with a form of Fe₃N, in space group P312, lies 4 meV per atom above the crystal, which counts as a tie, and has nearly the same volume.", "The relaxed crystal is itself among the listed phases, one from the Materials Project, and the Materials Project or the COD lists a sample in its space group.", "No lower state came from starting with parallel spins."]}, "run_times": {"relaxation_and_ground_state": ["r²SCAN single point, 5 runs (8 atoms): from 10 s (576 k-points, light settings) to 52 s (576 k-points, spin-polarised, light settings) on 4 vCPUs, summing to 2.1 min.", "r²SCAN relaxation (8 atoms, 576 k-points, 6 steps): 41 s on 4 vCPUs (AMD EPYC).", "r²SCAN single point with band energies (8 atoms, 9×9×9 k-mesh, bands at 224 k-points): 32 s on 4 vCPUs (AMD EPYC).", "Together these used 13 vCPU-minutes."]}}